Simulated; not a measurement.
{"formula": "U(PO4)(OH)", "space_group": "Cmce", "property": "band gap", "method": {"name": "HSE06, without phonons or spin–orbit coupling", "program": "dft", "known_error": "We have no test on such magnets, and in our tests on four magnetic dioxides of actinides HSE06 missed the measured gap by 0.3 eV on average."}, "notes": ["Whether the gap is direct is judged in the zone of the magnetic cell, which is twice as large as the crystal's primitive cell and folds its bands.", "Spin–orbit coupling, which is left out, splits a partly filled f shell, and may change this gap markedly.", "The remaining notes are on the crystal's structure and ground state.", "The ground state's moments on uranium are the spins alone, without the orbital moments that spin–orbit coupling brings. The real moments on uranium, and their order, may be quite different, or they may vanish.", "r²SCAN+U can choose the wrong magnetic order, or give one to a crystal that really has none."], "caution": "The crystal's structure or ground state is in some doubt; see the notes after the results.", "values": {"band_gap_eV": 3.26, "gap_type": "direct", "least_direct_gap_eV": 3.26, "band_gap_with_spin_orbit_eV": null, "sizes_of_the_largest_moments_within_atomic_spheres_μB": {"U": 1.7}}, "structure": {"cell": {"a": 7.013, "b": 9.208, "c": 12.359}, "sites": [["U", "8f", 0, 0.1904, 0.0679], ["H", "8f", 0, 0.1007, 0.8366], ["P", "8f", 0, 0.0923, 0.3623], ["O", "8f", 0, 0.0621, 0.9094], ["O", "8f", 0, 0.0718, 0.6405], ["O", "8f", 0, 0.1571, 0.2489], ["O", "16g", 0.1723, 0.1551, 0.427]], "relaxed_in": "r²SCAN+U (U = 1 eV on uranium)", "starting_structure": "a measured one from the Crystallography Open Database"}, "ground_state": {"method": "r²SCAN+U", "program": "dft", "energy_above_hull_meV_per_atom": 0, "band_gap_eV": 1.75, "band_gap_with_spin_orbit_eV": 1.61, "magnetic_order": "antiferromagnetic"}, "notes_on_the_results": {"notes": ["HSE06 with spin–orbit coupling isn't set up here for magnets. The change that the coupling makes in r²SCAN+U would leave a gap of 3.12 eV, but what it does to this partly filled shell there needn't hold in HSE06.", "The remaining notes are on the crystal's structure and ground state.", "The ground state's band edges weren't searched for again with spin–orbit coupling, so its gap with that may be too wide."]}, "run_times": {"this_property": ["HSE06 single point with band energies, 2 runs (64 atoms, 12 k-points, bands at 7 k-points, spin-polarised): 22 to 30 min each on 32 vCPUs (Intel Xeon).", "PBEsol+U single point, 2 runs (64 atoms, 4 k-points, spin-polarised): 1.8 to 2.3 min each on 4 vCPUs (Intel Xeon).", "PBEsol+U search for the lowest filling of the orbitals (64 atoms, 4 k-points, spin-polarised, light settings): 11 min on 4 vCPUs (Intel Xeon).", "Together these used 28 vCPU-hours."]}}